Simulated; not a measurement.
{"formula": "C12H13NO2", "space_group": "P2_1", "property": "effective masses", "method": {"name": "r²SCAN+rVV10 without spin–orbit coupling or phonons, as the bare bands' conductivity masses, averaged over each edge's carriers at 300 K", "program": "The DFT code and BoltzTraP2 26.3.1"}, "notes": ["A carrier's mass is the harmonic mean over directions.", "The distance to the next band is the least at one k-point, among the states within 0.1 eV of the edge.", "A density-of-states mass gives the effective density of states at 300 K, and can lie under the conductivity mass where a band isn't parabolic.", "Values are capped at 50 mₑ. A heavier mass is only rough, and the interpolation's noise can make it far too light.", "Coordinates of k are in the reciprocal axes of the conventional cell.", "The remaining notes are on the crystal's structure and ground state.", "In a crystal of molecules, the gap in r²SCAN+rVV10 was typically 35 to 45% narrower than by G₀W₀ in our tests."], "caution": "Some of these results are doubtful; see the notes after them.", "values": {"electron_mass_mₑ": 2.2, "electron_masses_by_direction_mₑ": {"along b": 0.94, "along a": 3.5, "along c": "over 50"}, "electron_density_of_states_mass_mₑ": 3.4, "effective_density_of_conduction_states_at_300_K_per_cm3": 1.6e+20, "conduction_bottom_at": "zone-boundary point k = (0.5, 0, 0.5)", "distance_to_the_next_conduction_band_eV": 0.13, "hole_mass_mₑ": 7.7, "hole_masses_by_direction_mₑ": {"at 21° from [101]": 6.3, "along b": 8.6, "at 2° from [10−1]": 8.8}, "hole_density_of_states_mass_mₑ": 5.4, "effective_density_of_valence_states_at_300_K_per_cm3": 3.2e+20, "valence_top_at": "zone-boundary point k = (0.5, 0, 0)", "distance_to_the_next_valence_band_eV": 0.02}, "structure": {"cell": {"a": 7.956, "b": 5.683, "c": 11.047, "beta": 89.99}, "sites": [["C", "2a", 0.0477, 0, 0.3209], ["C", "2a", 0.0569, 0.3105, 0.8724], ["C", "2a", 0.0679, 0.4903, 0.7872], ["C", "2a", 0.1487, 0.2308, 0.3299], ["C", "2a", 0.1645, 0.3063, 0.9717], ["C", "2a", 0.1892, 0.6655, 0.8021], ["C", "2a", 0.2841, 0.4822, 0.9867], ["C", "2a", 0.2871, 0.7735, 0.4112], ["C", "2a", 0.2964, 0.6616, 0.9012], ["C", "2a", 0.3305, 0.9511, 0.2511], ["C", "2a", 0.4292, 0.1582, 0.6861], ["C", "2a", 0.4498, 0.8521, 0.35], ["H", "2a", 0.022, 0.469, 0.5954], ["H", "2a", 0.0365, 0.6734, 0.1381], ["H", "2a", 0.0828, 0.3857, 0.2967], ["H", "2a", 0.1534, 0.1667, 0.038], ["H", "2a", 0.1883, 0.2609, 0.4238], ["H", "2a", 0.2008, 0.804, 0.7351], ["H", "2a", 0.3368, 0.2245, 0.7505], ["H", "2a", 0.3545, 0.8987, 0.1575], ["H", "2a", 0.3647, 0.4803, 0.0658], ["H", "2a", 0.362, 0.0913, 0.6071], ["H", "2a", 0.3893, 0.7996, 0.9119], ["H", "2a", 0.4865, 0.4929, 0.6002], ["H", "2a", 0.4962, 0.0098, 0.7265], ["O", "2a", 0.2469, 0.6927, 0.5083], ["O", "2a", 0.2928, 0.1947, 0.2534], ["N", "2a", 0.1876, 0.8345, 0.3118]], "relaxed_in": "r²SCAN+rVV10", "starting_structure": "a measured one from the Crystallography Open Database"}, "ground_state": {"method": "r²SCAN+rVV10", "program": "dft", "energy_above_hull_meV_per_atom": 213, "magnetic_order": "none"}, "notes_on_the_results": {"notes": ["The conduction band comes within 0.02 eV of its bottom at the zone-boundary point k = (0.5, 0, 0) too.", "Electrons, whose edge lies at the zone-boundary point k = (0.5, 0, 0.5): 0.94 mₑ along b, 3.45 along a and 1700 along c, with a harmonic mean of 2.21. Their band comes within 0.02 eV of that edge at the zone-boundary point k = (0.5, 0, 0), where the gap counts as direct. Their density-of-states mass, with all bands and valleys, is 3.37 mₑ. At the edge's own wavevector, the next band lies 0.31 eV higher. Among the states within 0.1 eV of the edge, that vertical distance falls to about 0.13 eV."], "on_the_method": {"known_error": "We have no test on crystals of molecules or on bands as narrow as its holes', whose masses depend strongly on the functional, and whose real carriers often hop as small polarons."}}, "run_times": {"this_property": ["r²SCAN+rVV10 single point with band energies, 5 runs (56 atoms, 16 k-points): from 18 s (bands at 35 k-points) to 62 s (bands at 320 k-points) on 16 vCPUs, summing to 3.8 min.", "BoltzTraP2, band interpolation and Boltzmann transport (56 atoms, 10 bands, 491 irreducible k-points): 5 s on 4 vCPUs (AMD EPYC).", "Together these used 61 vCPU-minutes."]}}